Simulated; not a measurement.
{"formula": "ScSb3Te6", "space_group": "R-3m", "property": "core-level shift in X-ray photoemission", "of": {"line": "Sb 3d", "reference": "antimony, in space group 166"}, "method": {"name": "r²SCAN without spin–orbit coupling, with a core electron taken out of one atom in a supercell of 80 atoms, and the valence electrons relaxed (ΔSCF). Our own script subtracts the reference crystal's result", "program": "VASP 6.6.1, with our DFT code and pydefect 0.10.1 for a charged supercell's images", "known_error": "In our tests on 31 lines of mostly covalent crystals with a gap and no oxygen or halogen, it missed the measured shifts by 0.3 eV on average, usually too high, and by about 0.9 in diamond, AlN and ZnS, while in ionic oxides most shifts were about 1 eV too high."}, "notes": ["The hole leaves the supercell charged. The screening part includes a correction of +0.07 eV for its periodic images, with the electrons' permittivity of 13.6 to 25.1 that our DFT code gives in r²SCAN.", "Counted from the valence band's top, as the known error's measurements of such crystals are too, a shift tells as much of that top as of the atom's charge. Counted from the Fermi level, as most spectra are, the line would lie higher by up to that top's real distance from the conduction band. The top is r²SCAN's, whose error differs between kinds of state, so a small shift between two crystals with unlike tops may be the functional's.", "If the valence band's top is mainly of the p states of Te, spin–orbit coupling would raise it, and the shift with it, by tenths of an eV.", "A positive shift is a higher binding energy than the reference's. The initial-state part is from the level's depth in the ground state, and the screening part is positive where the hole is screened less well than in the reference. Satellites, vibrations and surfaces are left out.", "The level's depth is from the crystal's own cell, and the screening part from two runs of the supercell with the same settings, with the hole and without. There the hole's atom is a species of its own, and the others may have softer PAW files.", "The reference was calculated at its measured structure.", "The remaining notes are on the crystal's structure and ground state.", "Without spin–orbit coupling, a narrow gap in r²SCAN+rVV10 of a compound of Sb, Te, Hg or Tl can be too wide as well as too narrow."], "structure": {"cell": {"a": 8.486, "c": 31.159}, "sites": [["Sc", "6c", 0, 0, 0.3897], ["Sb", "18h", 0.166, 0.834, 0.9348], ["Te", "3a", 0, 0, 0], ["Te", "6c", 0, 0, 0.2133], ["Te", "9e", 0.5, 0, 0], ["Te", "18h", 0.1575, 0.8425, 0.5524]], "relaxed_in": "r²SCAN+rVV10", "starting_structure": "an ordered model of a disordered alloy, made by putting other elements into a structure from the Materials Project or the Crystallography Open Database and relaxing it with the learned potential PET-OMat"}, "values": {"binding_energy_from_the_valence_band_top_eV": 528.43, "binding_energy_shift_eV": 0.23, "initial_state_part_eV": -0.1, "screening_part_eV": 0.32, "counted_from": "the valence band's top", "reference_counted_from": "the Fermi level"}, "ground_state": {"method": "r²SCAN+rVV10", "program": "our DFT code", "energy_above_hull_meV_per_atom": 8, "magnetic_order": "none"}, "run_times": {"this_property": ["Our DFT code, r²SCAN DFPT permittivity and Born charges with their ground state (20 atoms, 108 k-points, 256-point k-mesh for the density and further k-points of its own for the field's response): 7.6 min on 16 vCPUs (AMD EPYC).", "pydefect, image-charge correction: 2 s on 4 vCPUs (AMD EPYC).", "Its runs, timed or not, include those on its reference."]}}